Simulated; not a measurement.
{"formula": "NaPO3", "space_group": "P-1", "property": "elastic stiffness", "method": {"name": "r²SCAN, from the stresses under strains of about 1% with the atoms relaxed, at 0 K", "program": "dft", "known_error": "In our tests of r²SCAN on semiconductors and insulators without moments, the bulk modulus was typically 6% from the measured one (167 crystals), and the shear modulus 4%, mostly too high (57)."}, "notes": ["The constants are the independent ones, in Voigt's notation, with x along a and y in the plane of a and b.", "The first three moduli are a polycrystal's, as Hill's means of Reuss's and Voigt's bounds, and they give the sound speeds and the Debye temperature. The hydrostatic bulk modulus is a single crystal's, in the limit of zero pressure. The minimum conductivity is Cahill's estimate of what vibrations alone would carry in the same solid fully disordered, at high temperature, and isn't the crystal's.", "An elastically stable crystal can still have unstable vibrations.", "The remaining notes are on the crystal's structure and ground state.", "The gap in r²SCAN is typically 20 to 30% too narrow, by our tests."], "values": {"bulk_modulus_GPa": 48.9, "shear_modulus_GPa": 27.7, "young_modulus_GPa": 69.9, "poisson_ratio": 0.26, "elastically_stable": true, "elastic_constants_GPa": {"C11": 153, "C12": 25.8, "C13": 26.4, "C22": 90.2, "C23": 26.6, "C33": 68.6, "C44": 19.9, "C55": 29.2, "C66": 22.8, "C14": -3.0, "C15": 6.4, "C16": 0.9, "C24": 4.0, "C25": -0.5, "C26": 0.1, "C34": 6.7, "C35": 9.0, "C36": 2.6, "C45": 0.0, "C46": 0.8, "C56": -1.2}, "density_g_per_cm3": 2.69, "hydrostatic_bulk_modulus_GPa": 45.6, "bulk_modulus_bounds_GPa": [45.6, 52.2], "shear_modulus_bounds_GPa": [25.5, 29.9], "universal_anisotropy_index": 1.0, "bulk_over_shear_modulus": 1.76, "young_moduli_along_x_y_z_GPa": [138, 77.3, 53.8], "linear_compressibilities_along_x_y_z_per_TPa": [3.46, 6.84, 11.7], "longitudinal_sound_speed_km_per_s": 5.65, "transverse_sound_speed_km_per_s": 3.21, "mean_sound_speed_km_per_s": 3.57, "debye_temperature_K": 457, "minimum_lattice_thermal_conductivity_W_per_m_K": 1.2}, "measured": ["Measured on NaPO3 (phase not stated): density 2.58 g/cm³.", "Measured on NaPO3 (phase not stated): density 2.484 g/cm³ (sodium hexametaphosphate, Graham's salt).", "Measured on NaPO3 (amorphous): density 2.48 g/cm³ (metaphosphate glass)."], "structure": {"cell": {"a": 7.017, "b": 7.066, "c": 7.832, "alpha": 93.61, "beta": 103.12, "gamma": 90.01}, "sites": [["Na", "2i", 0.0551, 0.2516, 0.2799], ["Na", "2i", 0.256, 0.4769, 0.0148], ["Na", "2i", 0.4215, 0.7434, 0.7017], ["P", "2i", 0.0405, 0.7369, 0.3187], ["P", "2i", 0.2806, 0.9461, 0.1162], ["P", "2i", 0.3792, 0.2644, 0.6784], ["O", "2i", 0.0431, 0.5623, 0.2016], ["O", "2i", 0.1271, 0.7334, 0.5099], ["O", "2i", 0.132, 0.9133, 0.2424], ["O", "2i", 0.1772, 0.1839, 0.7105], ["O", "2i", 0.2424, 0.8062, 0.962], ["O", "2i", 0.2755, 0.1541, 0.0956], ["O", "2i", 0.3658, 0.2694, 0.4873], ["O", "2i", 0.4415, 0.4381, 0.7968], ["O", "2i", 0.4893, 0.9124, 0.247]], "relaxed_in": "r²SCAN", "starting_structure": "a calculated one from the Materials Project"}, "ground_state": {"method": "r²SCAN", "program": "dft", "energy_above_hull_meV_per_atom": 0, "magnetic_order": "none"}, "run_times": {"this_property": ["r²SCAN relaxation in a fixed cell for the elastic constants, 10 runs (30 atoms, 48 k-points): from 18 s (6 steps) to 46 s (3 steps) on 16 vCPUs, summing to 4.8 min.", "r²SCAN relaxation in a fixed cell for the elastic constants, 3 runs (30 atoms, 48 k-points): from 60 s (6 steps) to 66 s (7 steps) on 4 vCPUs (AMD EPYC), summing to 3.2 min.", "Together these used 90 vCPU-minutes."]}}